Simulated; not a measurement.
{"formula": "Ce2Ni3ZnSi4", "space_group": "P-4m2", "property": "Bader charges", "method": {"name": "r²SCAN, with Bader's analysis of the density", "program": "our DFT code", "known_error": "In our tests on over 100 crystals, our DFT code's and VASP's mean charges of an element differed by 0.01 e in the median, and by about 0.3 e at most, in perchlorates, where our DFT code's match a calculation with all the electrons."}, "notes": ["Sites are numbered by element in the order of the structure's list, and are given only where an element's atoms differ by 0.05 e or more.", "A Bader charge is not an oxidation state: in a salt it's usually smaller, and in an alloy it also counts how the atoms share the space.", "Our own script averages the atoms' charges, and gives any maximum of the density on a bond between two like atoms of a non-metal or metalloid to those atoms.", "Electrons between the atoms, as in an electride, count as an atom's unless the density has a maximum there.", "The remaining notes are on the crystal's structure and ground state.", "r²SCAN leaves the 4f electron of trivalent Ce at the Fermi level, which can make an insulator a metal. A partly filled 4f shell has several states in r²SCAN, and a calculation can end in one that is up to 0.1 eV per atom above the lowest."], "caution": "The crystal's structure or ground state is in some doubt; see the notes after the results.", "values": {"mean_charges_e": {"Ce": 1.51, "Ni": -0.74, "Zn": -0.03, "Si": -0.2}, "charges_of_unlike_sites_e": {"Ni1": -0.47, "Ni2": -0.87, "Si1": 0.07, "Si2": 0.06, "Si3": -0.46}, "mean_basin_volumes_Å3": {"Ce": 18.8, "Ni": 14.5, "Zn": 13.7, "Si": 15.7}}, "structure": {"cell": {"a": 4.045, "c": 9.626}, "sites": [["Ce", "2g", 0, 0.5, 0.2564], ["Ni", "1a", 0, 0, 0], ["Ni", "2g", 0, 0.5, 0.6188], ["Zn", "1b", 0.5, 0.5, 0], ["Si", "1c", 0.5, 0.5, 0.5], ["Si", "1d", 0, 0, 0.5], ["Si", "2g", 0, 0.5, 0.8605]], "relaxed_in": "r²SCAN", "starting_structure": "a calculated one from the Alexandria database"}, "ground_state": {"method": "r²SCAN", "program": "our DFT code", "energy_above_hull_meV_per_atom": 0, "magnetic_order": "antiferromagnetic"}, "notes_on_the_results": {"notes": ["The remaining notes are on the crystal's structure and ground state.", "Only some starts reach its moments, and DFT often gives such a metal moments that the real one lacks, so this one's may not be real."]}, "run_times": {"this_property": ["Our DFT code, r²SCAN single point with Bader charges (20 atoms, 288 k-points, spin-polarised): 5.4 min on 16 vCPUs (Intel Xeon)."]}}